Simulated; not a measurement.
{"formula": "V2MoRh", "space_group": "Cmcm", "property": "magnetic moments under pressure", "method": {"name": "r²SCAN, from cells of slightly less and more volume with the shape and atoms relaxed, at 0 K", "program": "dft", "known_error": "In our tests of r²SCAN on three strongly magnetic metals, the net moment's fall with pressure was within 12% of the measured one in two of them, but three times too small in YFe₂, and in 29 crystals whose d ln m/d ln V was 1 or more, another meta-GGA found no magnetic order in half, and typically differed by a factor of two in the rest."}, "notes": ["The remaining notes are on the crystal's structure and ground state.", "r²SCAN can give a metal moments that are too large, or that the real one lacks, and can choose the wrong order."], "structure": {"cell": {"a": 6.105, "b": 8.588, "c": 4.241}, "sites": [["V", "8g", 0.2418, 0.1236, 0.25], ["Mo", "4c", 0, 0.8698, 0.25], ["Rh", "4c", 0, 0.3843, 0.25]], "relaxed_in": "r²SCAN", "starting_structure": "a calculated one from the Open Quantum Materials Database"}, "values": {"log_moment_slope_with_log_volume": 4.59, "hydrostatic_bulk_modulus_GPa": 229}, "ground_state": {"method": "r²SCAN", "program": "dft", "energy_above_hull_meV_per_atom": 30, "magnetic_order": "ferrimagnetic"}, "notes_on_the_results": {"notes": ["With 2% less and more volume (steps of 0.02 in ln V), and the shape and atoms relaxed, in the same magnetic order, the pressure changes by +4.80 and −4.35 GPa, which is a bulk modulus of 229 GPa. Each 1% of volume changes a by 0.34%, b by 0.34% and c by 0.33%.", "The integral of the spin density's size, which is 0.44 μB per atom, changes by −8.47% when squeezed and by +9.87% when stretched, so d ln m/d ln V is 4.59. The net moment changes by −0.043 and +0.048 μB per formula unit."]}, "run_times": {"this_property": ["r²SCAN relaxation in a fixed cell, 6 runs (8 atoms, 768 k-points, spin-polarised): from 20 s to 28 s (both of those: 3 steps) on 16 vCPUs (AMD EPYC), summing to 2.4 min."]}}